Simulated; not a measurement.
{"series": "XPS lines: the dangling bond left at site 115 in a stack of SiO₂ on Si(001) (model 3), and in stacks of the same bonding, by the stack's biaxial strain", "what_changes": "the stack's biaxial strain. The atom with the hole differs too, as each member says", "about": "These values are gathered from the members' own records, and the series may have further members that aren't given here. A pair of members is compared in the methods that have both. The methods disagree on it if two put it in opposite orders, each by more than any stated margin, and it's otherwise too close to tell if one is within that margin. Signs are counted likewise. A percentage is null where the mean size is within the margin. Agreement between methods doesn't show that they're right.", "quantities": [{"quantity": "the change that the defect makes in an atom's O 1s binding energy, in eV, with the defect in charge −1", "methods_and_checks": ["XPS binding energies by ΔSCF in VASP 6.6.1, with plane waves to 420 eV and PAW potentials, in the screened hybrid HSE06, the meta-GGA r²SCAN and the GGA PBEsol, each self-consistent. A binding energy is the total energy with one core electron taken from one atom, less the ground state's, with the atoms held. The valence electrons relax about the hole. The hole is spherical and has no spin, and the other core electrons are frozen, so there are no multiplets, spin–orbit splittings, satellites or widths. The structures were relaxed beforehand in our DFT code's HSE06. The runs have the one k-point (¼, ¼, ¼). The electron leaves the cell, and the hole's periodic images are removed by this study's own solution of Komsa and Pasquarello's model, with the layers' calculated optical permittivities. That leaves a lone hole at its nearest interface, with the thick layer on each side going on for ever, and with any layer of under 8.5 Å between them as it is. No layer has free carriers. The defect has the lowest form that a search found near its site, from starts that were built by rule or proposed by learned potentials. It's named as it was built, and its bonds show what it became. Only a few of the added and near atoms have a hole. Most near ones were picked for a bond to an added atom or for the largest change of their potential in our DFT code, so they aren't typical. Each charge has the spin that a search for lower electronic states found in our DFT code, and keeps it with the hole. Of the charges that stayed at the defect, those given are up to three that HSE06 has lowest as the Fermi level crosses the gap of Si, with the one at its top, and the neutral one of a bare O vacancy. None under −4 was tried, and those over +4 only for some impurities and added protons. The defect's own images are removed by that model too, with static permittivities, and its cell is lined up with the clean stack at the far atoms. Each binding energy is calculated as a difference from the same line in a gas, and put on an absolute scale by the measured O 1s at 539.9 eV in H₂O (as given in Huang, J. Chem. Theory Comput., 20, 7990, 2024). A shift uses no measured value. The valence edge of Si is its bulk's, at the layer's middle in the clean stack, in each functional's own bands, and a crystal's includes spin–orbit coupling. Its distance from this cell's last filled level is our DFT code's, with r²SCAN's for PBEsol. A measurement from the Fermi level is higher by that level's height over the edge. Against measurements, this study's HSE06 values (r²SCAN's at metals) were off on average by 0.32 eV (28.4%) in 55 shifts of atoms at interfaces or defects (with the right sign in 50 of the 51 of 0.3 eV or more), 0.33 eV (12.1%) in 16 shifts between layers (with the right sign in 16 of the 16 of 0.3 eV or more) and 0.42 eV (42% of a typical shift of 1 eV) in 38 lines counted from another element's or from a metal's Fermi level. Our marks are 25% with nine right signs in ten for each of the first two groups, and 0.5 eV for the third. By those, the first misses. Without GeO₂'s values, whose miss led us to change Ge's PAW file, the first group was 0.29 eV (26.6%) off, and the first misses. 49 more measured values have no calculated one. A measured peak's assignment to a bonding is itself often inferred, and some were measured on another shell, as Ga's and Ge's 3d. Of the shifts in the first two groups, O's 12 were 0.50 eV (32.1%) off. As a test of the frozen core, HSE06's shifts between gas molecules were set against all-electron ΔSCF in PySCF: O 1s was, on average over 15 shifts, 0.02 eV (1%) off. Each value is one atom's, in one small model, and atoms of one bonding differ by a few tenths of an eV in a glass. The core is frozen but for the hole."], "members": [{"member": "+1.5%: a dangling bond on O, backed by one Si (built at H115), 5.5 Å into the amorphous SiO₂ from interface 1: O114, 0.0 Å from the defect's centre, with bonds to one Si", "HSE06": -5.15, "r²SCAN": -5.09, "PBEsol": -4.85}, {"member": "-1.5%: a dangling bond on O, backed by one Si (built at H115), 5.4 Å into the amorphous SiO₂ from interface 1: O114, 0.0 Å from the defect's centre, with bonds to one Si", "HSE06": -5.33, "r²SCAN": -5.27, "PBEsol": -5.03}, {"member": "0%: a dangling bond on O, backed by one Si (built at H115), 5.5 Å into the amorphous SiO₂ from interface 1: O114, 0.0 Å from the defect's centre, with bonds to one Si", "HSE06": -5.24, "r²SCAN": -5.18, "PBEsol": -4.94}], "agreement": {"margin": 0.1, "all methods": {"on_each_member's_sign": {"agree": 3, "disagree": 0}, "on_each_pair's_order": {"agree": 1, "disagree": 0, "too_close_to_tell": 2}}, "r²SCAN against HSE06": {"on_each_member's_sign": {"agree": 3, "disagree": 0}, "on_each_pair's_order": {"agree": 1, "disagree": 0, "too_close_to_tell": 2}, "mean_difference": 0.06, "mean_absolute_difference_as_percent_of_the_mean_size": 1.1, "mean_absolute_difference_in_changes_between_members_as_percent_of_their_mean_size": 0.0}, "PBEsol against HSE06": {"on_each_member's_sign": {"agree": 3, "disagree": 0}, "on_each_pair's_order": {"agree": 1, "disagree": 0, "too_close_to_tell": 2}, "mean_difference": 0.3, "mean_absolute_difference_as_percent_of_the_mean_size": 5.7, "mean_absolute_difference_in_changes_between_members_as_percent_of_their_mean_size": 0.0}}}, {"quantity": "the change that the defect makes in an atom's Si 2p binding energy, in eV, with the defect in charge −1", "methods_and_checks": ["XPS binding energies by ΔSCF in VASP 6.6.1, with plane waves to 420 eV and PAW potentials, in the screened hybrid HSE06, the meta-GGA r²SCAN and the GGA PBEsol, each self-consistent. A binding energy is the total energy with one core electron taken from one atom, less the ground state's, with the atoms held. The valence electrons relax about the hole. The hole is spherical and has no spin, and the other core electrons are frozen, so there are no multiplets, spin–orbit splittings, satellites or widths. The structures were relaxed beforehand in our DFT code's HSE06. The runs have the one k-point (¼, ¼, ¼). The electron leaves the cell, and the hole's periodic images are removed by this study's own solution of Komsa and Pasquarello's model, with the layers' calculated optical permittivities. That leaves a lone hole at its nearest interface, with the thick layer on each side going on for ever, and with any layer of under 8.5 Å between them as it is. No layer has free carriers. The defect has the lowest form that a search found near its site, from starts that were built by rule or proposed by learned potentials. It's named as it was built, and its bonds show what it became. Only a few of the added and near atoms have a hole. Most near ones were picked for a bond to an added atom or for the largest change of their potential in our DFT code, so they aren't typical. Each charge has the spin that a search for lower electronic states found in our DFT code, and keeps it with the hole. Of the charges that stayed at the defect, those given are up to three that HSE06 has lowest as the Fermi level crosses the gap of Si, with the one at its top, and the neutral one of a bare O vacancy. None under −4 was tried, and those over +4 only for some impurities and added protons. The defect's own images are removed by that model too, with static permittivities, and its cell is lined up with the clean stack at the far atoms. Each binding energy is calculated as a difference from the same line in a gas, and put on an absolute scale by the measured Si 2p at 107.3 eV in SiH₄ (as given in Ozaki, arXiv:1607.05544, 2016). A shift uses no measured value. The valence edge of Si is its bulk's, at the layer's middle in the clean stack, in each functional's own bands, and a crystal's includes spin–orbit coupling. Its distance from this cell's last filled level is our DFT code's, with r²SCAN's for PBEsol. A measurement from the Fermi level is higher by that level's height over the edge. Against measurements, this study's HSE06 values (r²SCAN's at metals) were off on average by 0.32 eV (28.4%) in 55 shifts of atoms at interfaces or defects (with the right sign in 50 of the 51 of 0.3 eV or more), 0.33 eV (12.1%) in 16 shifts between layers (with the right sign in 16 of the 16 of 0.3 eV or more) and 0.42 eV (42% of a typical shift of 1 eV) in 38 lines counted from another element's or from a metal's Fermi level. Our marks are 25% with nine right signs in ten for each of the first two groups, and 0.5 eV for the third. By those, the first misses. Without GeO₂'s values, whose miss led us to change Ge's PAW file, the first group was 0.29 eV (26.6%) off, and the first misses. 49 more measured values have no calculated one. A measured peak's assignment to a bonding is itself often inferred, and some were measured on another shell, as Ga's and Ge's 3d. Of the shifts in the first two groups, Si's 36 were 0.20 eV (10.8%) off. As a test of the frozen core, HSE06's shifts between gas molecules were set against all-electron ΔSCF in PySCF: Si 2p was, on average over 5 shifts, 0.26 eV (12%) too large. Each value is one atom's, in one small model, and atoms of one bonding differ by a few tenths of an eV in a glass. The core is frozen but for the hole."], "members": [{"member": "+1.5%: a dangling bond on O, backed by one Si (built at H115), 5.5 Å into the amorphous SiO₂ from interface 1: Si124, 1.5 Å from the defect's centre, with bonds to four O", "HSE06": -2.69, "r²SCAN": -2.66, "PBEsol": -2.56}, {"member": "-1.5%: a dangling bond on O, backed by one Si (built at H115), 5.4 Å into the amorphous SiO₂ from interface 1: Si124, 1.5 Å from the defect's centre, with bonds to four O", "HSE06": -2.75, "r²SCAN": -2.72, "PBEsol": -2.61}, {"member": "0%: a dangling bond on O, backed by one Si (built at H115), 5.5 Å into the amorphous SiO₂ from interface 1: Si124, 1.5 Å from the defect's centre, with bonds to four O", "HSE06": -2.72, "r²SCAN": -2.69, "PBEsol": -2.59}], "agreement": {"margin": 0.1, "all methods": {"on_each_member's_sign": {"agree": 3, "disagree": 0}, "on_each_pair's_order": {"agree": 0, "disagree": 0, "too_close_to_tell": 3}}, "r²SCAN against HSE06": {"on_each_member's_sign": {"agree": 3, "disagree": 0}, "on_each_pair's_order": {"agree": 0, "disagree": 0, "too_close_to_tell": 3}, "mean_difference": 0.03, "mean_absolute_difference_as_percent_of_the_mean_size": 1.1, "mean_absolute_difference_in_changes_between_members_as_percent_of_their_mean_size": null}, "PBEsol against HSE06": {"on_each_member's_sign": {"agree": 3, "disagree": 0}, "on_each_pair's_order": {"agree": 0, "disagree": 0, "too_close_to_tell": 3}, "mean_difference": 0.133, "mean_absolute_difference_as_percent_of_the_mean_size": 4.9, "mean_absolute_difference_in_changes_between_members_as_percent_of_their_mean_size": null}}}]}